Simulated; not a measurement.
{"formula": "SOCl2", "space_group": "P2_1/c", "property": "effective masses", "method": {"name": "r²SCAN+rVV10 without spin–orbit coupling or phonons, as the bare bands' conductivity masses, averaged over each edge's carriers at 300 K", "program": "The DFT code and BoltzTraP2 26.3.1"}, "notes": ["A carrier's mass is the harmonic mean over directions.", "The distance to the next band is the least at one k-point, among the states within 0.1 eV of the edge.", "Coordinates of k are in the reciprocal axes of the conventional cell.", "The remaining notes are on the crystal's structure and ground state.", "In a crystal of molecules, the gap in r²SCAN+rVV10 was typically 35 to 45% narrower than by G₀W₀ in our tests."], "values": {"electron_mass_mₑ": 4.4, "electron_masses_by_direction_mₑ": {"along b": 2.8, "at 3° from the normal to the bc plane": 3.9, "at 3° from c": 16}, "electron_density_of_states_mass_mₑ": 9.7, "effective_density_of_conduction_states_at_300_K_per_cm3": 7.6e+20, "conduction_bottom_at": "near k = (0.06, 0.26, −0.12)", "distance_to_the_next_conduction_band_eV": 0.0, "hole_mass_mₑ": 11, "hole_masses_by_direction_mₑ": {"at 15° from [101]": 5.2, "at 6° from [10−1]": 22, "along b": 24}, "hole_density_of_states_mass_mₑ": 21, "effective_density_of_valence_states_at_300_K_per_cm3": 2.4e+21, "valence_top_at": "near k = (0.06, 0.26, −0.12)", "distance_to_the_next_valence_band_eV": 0.0}, "structure": {"cell": {"a": 8.696, "b": 5.747, "c": 7.446, "beta": 100.2}, "sites": [["S", "4e", 0.1621, 0.0576, 0.2582], ["Cl", "4e", 0.2532, 0.7345, 0.9108], ["Cl", "4e", 0.3761, 0.2075, 0.2329], ["O", "4e", 0.0908, 0.2044, 0.3782]], "relaxed_in": "r²SCAN+rVV10", "starting_structure": "a calculated one from the Materials Project"}, "ground_state": {"method": "r²SCAN+rVV10", "program": "dft", "energy_above_hull_meV_per_atom": 0, "magnetic_order": "none"}, "notes_on_the_results": {"on_the_method": {"known_error": "We have no test on crystals of molecules or on bands as narrow as its electrons' and holes', whose masses depend strongly on the functional, and whose real carriers often hop as small polarons."}}, "run_times": {"this_property": ["r²SCAN+rVV10 single point with band energies, 6 runs (16 atoms, 24 k-points): from 6 s (bands at 27 k-points) to 20 s (bands at 320 k-points) on 16 vCPUs (AMD EPYC), summing to 77 s.", "r²SCAN+rVV10 single point with band energies (16 atoms, 24 k-points, bands at 2 k-points): 8 s on 4 vCPUs (AMD EPYC).", "BoltzTraP2, band interpolation and Boltzmann transport (16 atoms, 11 bands, 581 irreducible k-points): 21 s on 4 vCPUs (AMD EPYC).", "Together these used 22 vCPU-minutes."]}}